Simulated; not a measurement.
{"what": "the C 1s and Si 2p XPS lines at a defect", "defect": "interstitial C", "place": "4.2 Å into the 4H-SiC from interface 1, the Si face, (0001), of 4H-SiC under SiO₂", "stack": "SiO₂ on the polar faces of 4H-SiC", "series": ["XPS lines: interstitial C in a stack of SiO₂ on the polar faces of 4H-SiC, by its depth at interface 1, the Si face, (0001), of 4H-SiC under SiO₂"], "model": "The clean cell has 282 atoms and is 11.1 × 11.1 Å in the plane. It repeats 15 Å of 4H-SiC and 11 Å of amorphous SiO₂, with no vacuum. In the plane the 4H-SiC has r²SCAN's lattice constant (a = 3.078 Å). The film is one small, fully bonded network of about 2.2 g/cm³, which stands in for the glass. Interface 1 has 11 Si–O bonds to the film, with one C adatom on three Si. Interface 2 has eight C–Si and three C–O bonds to the film. The cell is one of 48 networks that were annealed by switching bonds under a model of springs, with eight H atoms on chosen sorts of site. The learned potential PET-MAD relaxed the lowest, and r²SCAN chose among eight for a low energy, a clean gap, a small field in the channel and a usual density. The cell was aged until 47 anneals and pushes with PET-MAD proposed nothing that r²SCAN put 0.01 eV lower. r²SCAN then relaxed its atoms and its period. A real interface has many local structures, and this is only one.", "method": "XPS binding energies by ΔSCF in VASP 6.6.1, with plane waves to 420 eV and PAW potentials, in the screened hybrid HSE06, the meta-GGA r²SCAN and the GGA PBEsol, each self-consistent. A binding energy is the total energy with one core electron taken from one atom, less the ground state's, with the atoms held. The valence electrons relax about the hole. The hole is spherical and has no spin, and the other core electrons are frozen, so there are no multiplets, spin–orbit splittings, satellites or widths. The structures were relaxed beforehand in our DFT code's HSE06. The runs have the one k-point (¼, ¼, ¼). The electron leaves the cell, and the hole's periodic images are removed by this study's own solution of Komsa and Pasquarello's model, with the layers' calculated optical permittivities. That leaves a lone hole at its nearest interface, with the thick layer on each side going on for ever, and with any layer of under 8.5 Å between them as it is. No layer has free carriers. The defect has the lowest form that a search found near its site, from starts that were built by rule or proposed by learned potentials. It's named as it was built, and its bonds show what it became. Only a few of the added and near atoms have a hole. Most near ones were picked for a bond to an added atom or for the largest change of their potential in our DFT code, so they aren't typical. Each charge has the spin that a search for lower electronic states found in our DFT code, and keeps it with the hole. Of the charges that stayed at the defect, those given are up to three that HSE06 has lowest as the Fermi level crosses the gap of 4H-SiC, with the one at its top, and the neutral one of a bare O vacancy. None under −4 was tried, and those over +4 only for some impurities and added protons. The defect's own images are removed by that model too, with static permittivities, and its cell is lined up with the clean stack at the far atoms. The PAW files are C, H, O and Si_GW. VASP's warning from BRMIX comes once, as a charged cell's run starts from neutral atoms' densities, and is harmless there. Where mixing didn't settle, a run went on by direct minimisation, and any error from FEXCP is that first try's.", "known_errors": "Against measurements, this study's HSE06 values (r²SCAN's at metals) were off on average by 0.32 eV (28.4%) in 55 shifts of atoms at interfaces or defects (with the right sign in 50 of the 51 of 0.3 eV or more), 0.33 eV (12.1%) in 16 shifts between layers (with the right sign in 16 of the 16 of 0.3 eV or more) and 0.42 eV (42% of a typical shift of 1 eV) in 38 lines counted from another element's or from a metal's Fermi level. Our marks are 25% with nine right signs in ten for each of the first two groups, and 0.5 eV for the third. By those, the first misses. Without GeO₂'s values, whose miss led us to change Ge's PAW file, the first group was 0.29 eV (26.6%) off, and the first misses. 49 more measured values have no calculated one. A measured peak's assignment to a bonding is itself often inferred, and some were measured on another shell, as Ga's and Ge's 3d. Of the shifts in the first two groups, Si's 36 were 0.20 eV (10.8%) off. As a test of the frozen core, HSE06's shifts between gas molecules were set against all-electron ΔSCF in PySCF: C 1s was, on average over 6 shifts, 0.09 eV (2%) off, mostly too large; Si 2p was, on average over 5 shifts, 0.26 eV (12%) too large. In r²SCAN, a cell of twice the area moved six shifts in three clean stacks by up to 0.04 eV (4% of a shift of 1 eV), and a 4 × 4 mesh of k-points by up to 0.01. A shift between two layers includes this model's interface dipole. Its error can only be judged from the band offsets, which have the functional's own error too. In our DFT code's HSE06 its barrier for holes from 4H-SiC into amorphous SiO₂, at its (0001) face, is 0.64 eV (23%) under the median of 4 laboratories' measurements, which span 1.1 eV. Over this study's defects the size checks average 0.02, 0.03 and 0.07 eV at charges 0, ±1 and ±2 (about 9, 3 and 6% of the initial-state changes), though far-reaching forms have none. At ±3 and ±4, where few have one, the correction for the defect's images averages 0.4 eV (25%). No higher charge has one, so those are the least sure. ", "notes": ["An unpaired electron splits the lines of the atoms that it lies on, and the values are of the mean.", "No value is given where it wasn't run, as r²SCAN's hole had drawn electrons into an empty level. That is so in HSE06 for C283 in charge +2, C125 in charge +2, C283 in charge +1, C125 in charge +1, C283 in charge 0 and C125 in charge −1.", "No value is given where the hole pulls an empty level under the filled ones, and draws electrons into it, which sudden photoemission need not do. That is so in r²SCAN and PBEsol for C283 in charge +2, C125 in charge +2, C283 in charge +1, C125 in charge +1, C283 in charge 0 and C125 in charge −1, and in PBEsol for Si142 in charge +1.", "A hole and its periodic images can pull an empty level under the filled ones, and the lowest state then has electrons in that level, which sudden photoemission need not put there. Where that happened or was likely, or the run didn't settle, the value is instead that of the state which direct minimisation reaches from the ground state's orbitals, with no empty bands, of which VASP warns. That is so in r²SCAN and PBEsol for Si142 in charge +2.", "No value is given where the far atoms' levels don't move as a lone hole would move them, so that its images can't be removed. That is so in PBEsol for C125 in charge 0."], "conventions": "A shift is positive where the binding energy is higher, and counts from a layer's mean line in the clean stack: C 1s and Si 2p from that of the 4H-SiC. A mean line is that of the layer's regular inner atoms, with their mean initial state and the mean screening of up to three of them. A shift's initial-state part is that of the core's Kohn–Sham level in the ground state, and its final-state part is the rest, which comes from how the hole is screened. Each binding energy is calculated as a difference from the same line in a gas, and put on an absolute scale by the measured C 1s at 290.91 eV in CH₄ (as given in Huang, J. Chem. Theory Comput., 20, 7990, 2024) and Si 2p at 107.3 eV in SiH₄ (as given in Ozaki, arXiv:1607.05544, 2016). A shift uses no measured value. The valence edge of 4H-SiC is its bulk's, at the layer's middle in the clean stack, in each functional's own bands, and a crystal's includes spin–orbit coupling. Its distance from this cell's last filled level is our DFT code's, with r²SCAN's for PBEsol. A measurement from the Fermi level is higher by that level's height over the edge. An IAO charge is an atom's charge in our DFT code's intrinsic atomic orbitals, in HSE06, without the hole. Atoms keep their numbers in the clean stack. A depth counts from the plane that divides two layers, which an interface's own atoms can lie on either side of. Interface 1 is the Si face, (0001), of 4H-SiC under SiO₂. Interface 2 is the C face, (000-1), of 4H-SiC under SiO₂. Added atoms follow the last. A change is an atom's binding energy with the defect, less its own in the clean stack. Places in Å count from the defect's centre, with z across the layers. A size check is what a cell of twice the area, relaxed again, would add to a line's initial-state part, going by the potential at that atom in our DFT code's HSE06. The values don't include it.", "mean_lines_of_the_clean_stack": [{"line": "Si 2p", "layer": "4H-SiC", "inner_atoms": 60, "of_which_a_hole_counts_in_the_mean": 1, "shift_eV": "the zero", "Si 2p binding energy from the valence edge of 4H-SiC, eV": {"HSE06": 99.22, "r²SCAN": 99.57, "PBEsol": 99.78}, "standard_deviation_of_their_initial_state_shifts_in_PBEsol_eV": 0.14, "slope_of_the_layer's_initial_state_shifts_along_z_in_PBEsol_eV_per_nm": -0.16, "part of the line that is screening by the other layers, in the continuum model, eV": 0.04}, {"line": "C 1s", "layer": "4H-SiC", "inner_atoms": 60, "of_which_a_hole_counts_in_the_mean": 1, "shift_eV": "the zero", "C 1s binding energy from the valence edge of 4H-SiC, eV": {"HSE06": 281.51, "r²SCAN": 281.81, "PBEsol": 282.26}, "standard_deviation_of_their_initial_state_shifts_in_PBEsol_eV": 0.1, "slope_of_the_layer's_initial_state_shifts_along_z_in_PBEsol_eV_per_nm": -0.16, "part of the line that is screening by the other layers, in the continuum model, eV": 0.04}, {"line": "Si 2p", "layer": "amorphous SiO₂", "inner_atoms": 13, "of_which_a_hole_counts_in_the_mean": 3, "shift_eV": {"HSE06": 2.51, "r²SCAN": 2.57, "PBEsol": 2.38}, "Si 2p binding energy from the valence edge of 4H-SiC, eV": {"HSE06": 101.73, "r²SCAN": 102.15, "PBEsol": 102.16}, "standard_deviation_of_their_initial_state_shifts_in_PBEsol_eV": 0.21, "slope_of_the_layer's_initial_state_shifts_along_z_in_PBEsol_eV_per_nm": 0.25, "part of the line that is screening by the other layers, in the continuum model, eV": -0.19}], "the_same_atoms_in_the_clean_stack": [{"atom": "C125", "place": "3.8 Å into the 4H-SiC from interface 1", "bonds_angstrom": {"Si142": 1.893, "Si147": 1.896, "Si139": 1.897, "Si110": 1.926}, "iao_charge": -1.04, "C 1s shift, eV": {"HSE06": 0.1, "r²SCAN": 0.1, "PBEsol": 0.1}, "parts_of_PBEsol's_shift_eV": {"initial_state": 0.14, "final_state": -0.04}}, {"atom": "Si142", "place": "3.2 Å into the 4H-SiC from interface 1", "bonds_angstrom": {"C126": 1.884, "C129": 1.887, "C125": 1.893, "C157": 1.93}, "iao_charge": 1.06, "Si 2p shift, eV": {"HSE06": 0.08, "r²SCAN": 0.08, "PBEsol": 0.08}, "parts_of_PBEsol's_shift_eV": {"initial_state": 0.06, "final_state": 0.02}}], "with_the_defect": [{"charge": "+2", "net_spin_moment_mu_B": 0, "Fermi levels at which our DFT code's HSE06 has it lowest of the charges that stayed at the defect, in eV over the valence edge of 4H-SiC where that layer comes nearest, in a gap of 3.13 eV": [0.0], "place": "4.2 Å into the 4H-SiC from interface 1", "new_bonds_angstrom": {"Si110–C283": 1.88, "C125–C283": 1.25, "Si142–C283": 1.98}, "broken_bonds_angstrom": {"Si110–C125": 2.82, "C125–Si142": 2.54}, "atoms_with_a_hole": [{"atom": "C283", "which": "added", "place": "4.2 Å into the 4H-SiC from interface 1", "bonds_angstrom": {"C125": 1.253, "Si110": 1.876, "Si142": 1.985}, "bond_angles_degrees": [101, 128, 131], "iao_charge": -0.26, "size_check_eV": 0.02}, {"atom": "C125", "which": "bonded to the added C", "place": "3.3 Å into the 4H-SiC from interface 1", "bonds_angstrom": {"C283": 1.253, "Si139": 1.885, "Si147": 1.924}, "bond_angles_degrees": [106, 114, 138], "iao_charge": -0.31, "size_check_eV": 0.06}, {"atom": "Si142", "which": "bonded to the added C", "place": "3.2 Å into the 4H-SiC from interface 1", "bonds_angstrom": {"C126": 1.837, "C129": 1.84, "C157": 1.888, "C283": 1.985}, "iao_charge": 1.11, "Si 2p shift, eV": {"HSE06": 1.63, "r²SCAN": 1.53, "PBEsol": 1.41}, "parts_of_PBEsol's_shift_eV": {"final_state": -0.11}, "change_eV": {"HSE06": 1.55, "r²SCAN": 1.45, "PBEsol": 1.34}, "parts_of_PBEsol's_change_eV": {"initial_state": 1.46, "final_state": -0.12}, "size_check_eV": 0.02}], "near_atoms_angstrom": {"C283": [0.0, 0.0, 0.0], "C125": [-0.85, -0.17, 0.9], "Si110": [-0.27, -0.05, -1.86], "Si142": [1.59, 0.52, 1.06], "Si147": [-0.92, -2.07, 1.21], "Si139": [-1.9, 1.35, 1.27], "C97": [1.42, 0.44, -2.31], "C129": [1.72, 2.15, 0.21], "C126": [2.66, -0.81, 0.36], "C102": [-0.77, -1.8, -2.19], "C94": [-1.62, 1.17, -2.18], "C132": [0.46, -3.02, 0.4], "C127": [-1.24, 2.87, 0.41], "Si111": [2.66, -0.8, -1.58], "Si114": [1.77, 2.16, -1.66], "C157": [1.33, 0.45, 2.93], "Si117": [0.49, -3.02, -1.53]}, "PBEsol's initial-state changes of the near atoms' lines, with no hole, eV": {"C125 1s": 2.48, "Si110 2p": 0.89, "Si142 2p": 1.46, "Si147 2p": 1.33, "Si139 2p": 1.23, "C97 1s": 0.59, "C129 1s": 1.14, "C126 1s": 1.04, "C102 1s": 0.91, "C94 1s": 0.93, "C132 1s": 1.03, "C127 1s": 1.0, "Si114 2p": 0.75, "C157 1s": 1.15}}, {"charge": "+1", "net_spin_moment_mu_B": 1, "hirshfeld_spins_in_dft's_HSE06": {"C283": 0.46}, "place": "4.3 Å into the 4H-SiC from interface 1", "new_bonds_angstrom": {"Si110–C283": 1.79, "C125–C283": 1.31, "Si142–C283": 1.92}, "broken_bonds_angstrom": {"Si110–C125": 2.79, "C125–Si142": 2.49}, "atoms_with_a_hole": [{"atom": "C283", "which": "added", "place": "4.3 Å into the 4H-SiC from interface 1", "bonds_angstrom": {"C125": 1.307, "Si110": 1.794, "Si142": 1.916}, "bond_angles_degrees": [100, 128, 133], "iao_charge": -0.53, "size_check_eV": 0.03}, {"atom": "C125", "which": "bonded to the added C", "place": "3.3 Å into the 4H-SiC from interface 1", "bonds_angstrom": {"C283": 1.307, "Si139": 1.848, "Si147": 1.851}, "bond_angles_degrees": [109, 111, 138], "iao_charge": -0.36, "size_check_eV": 0.05}, {"atom": "Si142", "which": "bonded to the added C", "place": "3.2 Å into the 4H-SiC from interface 1", "bonds_angstrom": {"C126": 1.845, "C129": 1.849, "C157": 1.915, "C283": 1.916}, "iao_charge": 1.11, "Si 2p shift, eV": {"HSE06": 0.98, "r²SCAN": 0.92}, "change_eV": {"HSE06": 0.9, "r²SCAN": 0.84}, "size_check_eV": -0.03}], "near_atoms_angstrom": {"C283": [0.0, 0.0, 0.0], "C125": [-0.86, -0.23, 0.96], "Si110": [-0.29, -0.07, -1.77], "Si142": [1.53, 0.48, 1.05], "Si147": [-0.94, -2.05, 1.27], "Si139": [-1.88, 1.27, 1.31], "C97": [1.41, 0.41, -2.28], "C129": [1.74, 2.14, 0.25], "C126": [2.65, -0.83, 0.41], "C102": [-0.8, -1.82, -2.16], "C94": [-1.65, 1.14, -2.16], "C132": [0.43, -3.04, 0.45], "C127": [-1.26, 2.83, 0.45], "Si111": [2.63, -0.82, -1.53], "Si114": [1.75, 2.13, -1.61], "C157": [1.3, 0.42, 2.95], "Si117": [0.46, -3.03, -1.48]}, "PBEsol's initial-state changes of the near atoms' lines, with no hole, eV": {"C125 1s": 1.59, "Si110 2p": 0.18, "Si142 2p": 0.88, "Si147 2p": 0.51, "Si139 2p": 0.5, "C97 1s": 0.14, "C129 1s": 0.56, "C126 1s": 0.53, "C102 1s": 0.39, "C94 1s": 0.39, "C132 1s": 0.61, "C127 1s": 0.62, "Si111 2p": 0.37, "Si114 2p": 0.36, "C157 1s": 0.76, "Si117 2p": 0.4}}, {"charge": "0", "net_spin_moment_mu_B": 2, "hirshfeld_spins_in_dft's_HSE06": {"Si110": 0.12, "C125": 0.54, "Si142": 0.1, "C283": 0.55}, "place": "4.2 Å into the 4H-SiC from interface 1", "new_bonds_angstrom": {"Si110–C283": 1.78, "C125–C283": 1.37, "Si142–C283": 1.81}, "broken_bonds_angstrom": {"Si110–C125": 2.77, "C125–Si142": 2.51}, "atoms_with_a_hole": [{"atom": "C283", "which": "added", "place": "4.2 Å into the 4H-SiC from interface 1", "bonds_angstrom": {"C125": 1.37, "Si110": 1.778, "Si142": 1.81}, "bond_angles_degrees": [103, 122, 134], "iao_charge": -0.61, "size_check_eV": 0.03}, {"atom": "C125", "which": "bonded to the added C", "place": "3.3 Å into the 4H-SiC from interface 1", "bonds_angstrom": {"C283": 1.37, "Si139": 1.79, "Si147": 1.796}, "bond_angles_degrees": [108, 111, 140], "iao_charge": -0.65, "C 1s shift, eV": {"HSE06": -0.25, "r²SCAN": -0.28}, "change_eV": {"HSE06": -0.36, "r²SCAN": -0.38}, "size_check_eV": 0.03}, {"atom": "Si142", "which": "bonded to the added C", "place": "3.3 Å into the 4H-SiC from interface 1", "bonds_angstrom": {"C283": 1.81, "C126": 1.856, "C129": 1.863, "C157": 1.942}, "iao_charge": 1.1, "Si 2p shift, eV": {"HSE06": -0.16, "r²SCAN": -0.17, "PBEsol": -0.15}, "parts_of_PBEsol's_shift_eV": {"initial_state": -0.11, "final_state": -0.04}, "change_eV": {"HSE06": -0.25, "r²SCAN": -0.25, "PBEsol": -0.22}, "parts_of_PBEsol's_change_eV": {"initial_state": -0.17, "final_state": -0.05}, "size_check_eV": -0.01}], "near_atoms_angstrom": {"C283": [0.0, 0.0, 0.0], "C125": [-0.95, -0.25, 0.96], "Si110": [-0.36, -0.08, -1.74], "Si142": [1.46, 0.47, 0.96], "Si147": [-1.02, -2.02, 1.22], "Si139": [-1.94, 1.22, 1.25], "C97": [1.34, 0.4, -2.31], "C129": [1.7, 2.16, 0.21], "C126": [2.63, -0.85, 0.37], "C102": [-0.87, -1.83, -2.2], "C94": [-1.72, 1.13, -2.19], "C132": [0.36, -3.04, 0.42], "Si111": [2.57, -0.83, -1.55], "C127": [-1.32, 2.81, 0.42], "Si114": [1.68, 2.11, -1.64], "C157": [1.25, 0.41, 2.89], "Si117": [0.39, -3.04, -1.5]}, "PBEsol's initial-state changes of the near atoms' lines, with no hole, eV": {"C125 1s": -0.4, "Si110 2p": -0.54, "Si142 2p": -0.17, "Si147 2p": -0.18, "Si139 2p": -0.2, "C97 1s": -0.28, "C129 1s": -0.07, "C126 1s": -0.07, "C102 1s": -0.03, "C94 1s": -0.01, "C132 1s": 0.19, "Si111 2p": 0.0, "C127 1s": 0.19, "Si114 2p": -0.04, "C157 1s": 0.22, "Si117 2p": 0.06}}, {"charge": "−1", "net_spin_moment_mu_B": 1, "hirshfeld_spins_in_dft's_HSE06": {"C125": 0.44}, "place": "3.1 Å into the 4H-SiC from interface 1", "new_bonds_angstrom": {"C125–C283": 1.42, "Si139–C283": 1.8, "Si142–C283": 1.81, "Si147–C283": 1.94}, "broken_bonds_angstrom": {"C125–Si139": 2.62, "C125–Si142": 2.54}, "atoms_with_a_hole": [{"atom": "C283", "which": "added", "place": "3.1 Å into the 4H-SiC from interface 1", "bonds_angstrom": {"C125": 1.421, "Si139": 1.8, "Si142": 1.813, "Si147": 1.936}, "iao_charge": -0.87, "C 1s shift, eV": {"HSE06": -1.27, "r²SCAN": -1.21, "PBEsol": -1.04}, "parts_of_PBEsol's_shift_eV": {"initial_state": -0.95, "final_state": -0.09}, "size_check_eV": -0.02}, {"atom": "C125", "which": "bonded to the added C", "place": "4.4 Å into the 4H-SiC from interface 1", "bonds_angstrom": {"C283": 1.421, "Si110": 1.712, "Si147": 1.834}, "bond_angles_degrees": [72, 141, 147], "iao_charge": -0.72, "size_check_eV": 0.02}, {"atom": "Si142", "which": "bonded to the added C", "place": "3.0 Å into the 4H-SiC from interface 1", "bonds_angstrom": {"C283": 1.813, "C129": 1.897, "C126": 1.91, "C157": 1.918}, "iao_charge": 1.09, "Si 2p shift, eV": {"HSE06": -0.56, "r²SCAN": -0.56, "PBEsol": -0.48}, "parts_of_PBEsol's_shift_eV": {"initial_state": -0.39, "final_state": -0.09}, "change_eV": {"HSE06": -0.64, "r²SCAN": -0.64, "PBEsol": -0.56}, "parts_of_PBEsol's_change_eV": {"initial_state": -0.45, "final_state": -0.11}, "size_check_eV": -0.03}], "near_atoms_angstrom": {"C283": [0.0, 0.0, 0.0], "C125": [-0.09, -0.6, -1.29], "Si139": [-1.33, 1.2, 0.16], "Si142": [1.76, 0.42, 0.11], "Si147": [-0.44, -1.89, -0.03], "C157": [1.79, 0.39, 2.03], "C154": [-1.36, 1.18, 2.1], "C162": [-0.47, -1.97, 1.96], "Si110": [-0.03, -0.18, -2.94], "Si170": [0.46, 1.62, 2.51], "C129": [2.08, 2.04, -0.83], "C127": [-0.88, 2.83, -0.7], "Si167": [-1.72, -0.67, 2.47], "C122": [-2.96, 0.63, -0.67], "Si169": [1.26, -1.39, 2.48], "C126": [2.95, -0.85, -0.67], "C131": [-2.16, -2.38, -0.71]}, "PBEsol's initial-state changes of the near atoms' lines, with no hole, eV": {"C125 1s": -1.22, "Si139 2p": -0.6, "Si142 2p": -0.45, "Si147 2p": -0.65, "C157 1s": -0.49, "C154 1s": -0.49, "C162 1s": -0.76, "Si110 2p": -1.29, "Si170 2p": -0.32, "C129 1s": -0.24, "C127 1s": -0.3, "Si167 2p": -0.39, "C122 1s": -0.21, "Si169 2p": -0.39, "C126 1s": -0.2, "C131 1s": -0.42}}], "agreement_of_the_functionals_on_the_changes": {"margin": 0.1, "all methods": {"on_each_atom's_sign": {"agree": 5, "disagree": 0}, "on_each_pair's_order": {"agree": 10, "disagree": 0}}, "r²SCAN against HSE06": {"on_each_atom's_sign": {"agree": 5, "disagree": 0}, "on_each_pair's_order": {"agree": 10, "disagree": 0}, "mean_difference": -0.036, "mean_absolute_difference_as_percent_of_the_mean_size": 4.9, "mean_absolute_difference_in_changes_between_atoms_as_percent_of_their_mean_size": 4.6}, "PBEsol against HSE06": {"on_each_atom's_sign": {"agree": 3, "disagree": 0}, "on_each_pair's_order": {"agree": 3, "disagree": 0}, "mean_difference": -0.0333, "mean_absolute_difference_as_percent_of_the_mean_size": 13.1, "mean_absolute_difference_in_changes_between_atoms_as_percent_of_their_mean_size": 13.2}}, "median minutes for one hole on 32 CPUs, with each functional starting from the last one's orbitals": {"PBEsol": 4.8, "r²SCAN": 5.5, "HSE06": 22.5}, "run_times": ["single points of the ground state in VASP, in PBEsol, then r²SCAN, then HSE06, 5 runs (282 to 283 atoms): 1,246 to 4,376 s each on 32 vCPUs (AMD EPYC, Intel Xeon).", "single points with a core hole in VASP, in PBEsol, then r²SCAN, then HSE06, 13 runs (282 to 283 atoms): 1,080 to 4,816 s each on 32 vCPUs (AMD EPYC, Intel Xeon).", "single points with a core hole in VASP, in PBEsol, then r²SCAN, 7 runs (283 atoms): 645 to 1,995 s each on 32 vCPUs (AMD EPYC, Intel Xeon).", "single points with a core hole and no empty bands in VASP, from PBEsol's ground state, in PBEsol, then r²SCAN (283 atoms): 449 s on 32 vCPUs (AMD EPYC)."]}